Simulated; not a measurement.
{"formula": "MgZn3S4", "space_group": "I-42m", "property": "surface energy and band edges", "of": {"face": "(0 0 1)", "termination": "half a plane of Zn, with 2 S at 1.33 Å beneath it as cut"}, "method": {"name": "r²SCAN on a slab, with HSE06 for the band edges that are marked so", "program": "dft", "known_error": "In our tests on ten faces, ionisation energies were on average 0.4 eV off in HSE06 and 0.8 in r²SCAN, and up to 1.1 and 1.7 too low (MgO), and seven faces' affinities 0.3 and 0.4 eV off on average, and up to 0.9 and 1.2; the surface energy is untested."}, "notes": ["The cut leaves half of one plane on each side, and a face that ends in a whole plane can have very different values.", "The cut breaks 13.4 Zn–S (2.34 Å) bonds per nm², for the two new faces together.", "The slab is bare and stoichiometric. A learned potential (PET-OMat) chose its cut and starting positions, from which r²SCAN relaxed it, with its middle held. A reconstruction may have been missed.", "The remaining notes are on the crystal's structure and ground state.", "The gap in r²SCAN is typically 20 to 30% too narrow, by our tests."], "caution": "Some of these results are doubtful; see the notes after them.", "values": {"surface_energy_J_per_m2": 0.76, "ionisation_energy_eV": 6.11, "electron_affinity_eV": 3.11, "ionisation_energy_hse06_eV": 6.51, "electron_affinity_hse06_eV": 2.89, "gap_at_face_eV": 3.0, "tensile_surface_stress_averaged_over_directions_N_per_m": -0.4, "outer_atoms_move_out_from_slab_middle_A": {"Zn": -1.06}}, "structure": {"cell": {"a": 5.459, "c": 10.907}, "sites": [["Mg", "2a", 0, 0, 0], ["Zn", "2b", 0, 0, 0.5], ["Zn", "4d", 0, 0.5, 0.25], ["S", "8i", 0.2423, 0.2423, 0.3718]], "relaxed_in": "r²SCAN", "starting_structure": "a calculated one from the Alexandria database", "slab": {"atoms": 32, "thickness_A": 21.8, "surface_cell": {"a": 5.46, "b": 5.46, "gamma": 90.0}}}, "ground_state": {"method": "r²SCAN", "program": "dft", "energy_above_hull_meV_per_atom": 17, "magnetic_order": "none"}, "notes_on_the_results": {"notes": ["Relaxing moves Zn atoms by up to 1.1 Å, so the values are of a face that has rearranged, and may no longer end as it was cut."]}, "run_times": {"this_property": ["The learned potential PET-OMat, first guess at the structure, which DFT may not use (8 atoms): 9 s on 4 vCPUs (AMD EPYC).", "The learned potential PET-OMat, screening and relaxations of candidate slabs, 3 runs (at most 128 atoms): from 28 s (1 face) to 4.5 min (13 faces) on 16 vCPUs, summing to 5.6 min.", "r²SCAN relaxation in a fixed cell, 6 runs (cell with vacuum): from 12 s (24 atoms, 9 k-points, 4 steps) to 44 s (72 atoms, 6 k-points, 6 steps) on 16 vCPUs (AMD EPYC), summing to 2.1 min.", "r²SCAN single point, 4 runs (cell with vacuum): from 12 s (40 atoms, 9 k-points) to 37 s (72 atoms, 8 k-points) on 16 vCPUs (AMD EPYC), summing to 87 s.", "r²SCAN single point, 9 runs: from 7 s (8 atoms, 63 k-points) to 40 s (32 atoms, 16 k-points, cell with vacuum) on 4 vCPUs (AMD EPYC), summing to 2.9 min.", "r²SCAN single point with band energies, 3 runs (cell with vacuum): from 27 s (40 atoms, 9 k-points, bands at 13 k-points) to 1.7 min (72 atoms, 8 k-points, bands at 18 k-points) on 16 vCPUs (AMD EPYC), summing to 2.7 min.", "r²SCAN single point with band energies (8 atoms, 75 k-points, bands at 1 k-point): 5 s on 4 vCPUs (AMD EPYC).", "HSE06 single point (8 atoms, 75 k-points): 9 s on 16 vCPUs (AMD EPYC).", "HSE06 single point, 3 runs (cell with vacuum): from 24 s (24 atoms, 4 k-points) to 75 s (48 atoms, 3 k-points) on 16 vCPUs (AMD EPYC), summing to 2.1 min.", "Together these used 3.9 vCPU-hours.", "These runs were for 3 cuts of its faces together."]}}